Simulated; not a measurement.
{"formula": "LaYIr2Ge4", "space_group": "Immm", "property": "electric field gradients and quadrupole couplings", "method": {"name": "r²SCAN", "program": "dft", "known_error": "These runs use's own PAW data, which differ from the ground state's."}, "notes": ["The gradients are for atoms at rest. Vzz is the tensor's principal value of largest size. A coupling is the size of eQVzz/h, for the isotope's tabulated quadrupole moment Q (Stone, IAEA, INDC(NDS)-0833, 2021). A site's number counts its element's sites in the structure's order.", "Spin–orbit coupling is left out, which can move the gradients at and beside Ir. In our tests it moved some heavy elements' by next to nothing, and Bi's in Bi₂Se₃ by over half."], "caution": "Some of these results are doubtful; see the notes after them.", "structure": {"cell": {"a": 4.364, "b": 8.896, "c": 16.213}, "sites": [["La", "4g", 0, 0.2406, 0], ["Y", "4i", 0, 0, 0.2071], ["Ir", "8l", 0, 0.2471, 0.3514], ["Ge", "4i", 0, 0, 0.4213], ["Ge", "4j", 0.5, 0, 0.0795], ["Ge", "8l", 0, 0.3464, 0.201]], "relaxed_in": "r²SCAN", "starting_structure": "a guess, made by putting other elements into another crystal's structure, and relaxing or resizing it with learned potentials"}, "values": {"sites": {"La": {"Vzz_1e21_V_per_m2": 9.09, "asymmetry": 0.74, "isotope": "139La", "quadrupole_coupling_size_MHz": 45.3, "highest_NQR_line_MHz": 9.14}, "Y": {"Vzz_1e21_V_per_m2": -3.09, "asymmetry": 0.04}, "Ir": {"Vzz_1e21_V_per_m2": -16.3, "asymmetry": 0.72, "Vzz_axis": "at 40° to its shortest bond (to Ge)", "isotope": "191Ir", "quadrupole_coupling_size_MHz": 323, "highest_NQR_line_MHz": 175}, "Ge1": {"Vzz_1e21_V_per_m2": -15.0, "asymmetry": 0.2, "isotope": "73Ge", "quadrupole_coupling_size_MHz": 71.2, "highest_NQR_line_MHz": 11.8}, "Ge2": {"Vzz_1e21_V_per_m2": 7.33, "asymmetry": 0.73, "isotope": "73Ge", "quadrupole_coupling_size_MHz": 34.7, "highest_NQR_line_MHz": 5.53}, "Ge3": {"Vzz_1e21_V_per_m2": 10.1, "asymmetry": 0.18, "isotope": "73Ge", "quadrupole_coupling_size_MHz": 47.8, "highest_NQR_line_MHz": 7.95}}}, "ground_state": {"method": "r²SCAN", "program": "dft", "energy_above_hull_meV_per_atom": 0, "magnetic_order": "none"}, "notes_on_the_results": {"notes": ["By Löwdin's projections in the DFT code, Ir's d orbitals hold 8.08 electrons, and dxy + dx²−y² − (dxz + dyz)/2 − dz² is −0.02, with z along the axis of Vzz. These counts move charge from anions to cations, so they compare only between sites with like neighbours, and to about 0.03 electron. A positive imbalance makes Vzz more positive, but uneven p orbitals, which aren't counted, often outweigh it.", "The gradient at Ir is less sure than the known error says.", "At La, Y, Ge1, Ge2 and Ge3, a coarser mesh of k-points may change the gradient by up to a quarter, or by 0.04 × 10²¹ V/m² where it is small."]}, "run_times": {"this_property": ["r²SCAN single point with electric field gradients (16 atoms, 648 k-points): 4.0 min on 4 vCPUs (Intel Xeon).", "r²SCAN single point with electric field gradients on a coarser k-mesh as a check (16 atoms, 288 k-points): 87 s on 4 vCPUs (Intel Xeon).", "r²SCAN single point (16 atoms, 288 k-points): 22 s on 16 vCPUs (AMD EPYC).", "Together these used 27 vCPU-minutes."]}}